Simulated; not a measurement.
{"formula": "Y3FeB7", "space_group": "Cmcm", "property": "magnetic ground state among collinear orders", "method": {"name": "r²SCAN", "program": "dft", "known_error": "On metals of V to Ni other than oxides and halides in our tests, it told rightly whether a magnet has a net moment or is an antiferromagnet in 82 of 96, made strong magnets' net moments 14% too large on average, and gave moments to 13 of 22 that have no magnetic order."}, "notes": ["The moments are spins alone, and a site's is that within a sphere whose radius is about 0.4 of its atom's shortest bond.", "A label such as Y1 counts that element's sites, in the structure's order.", "Moments that are too large can reverse the polarisation's sign, as they do in iron.", "In our tests r²SCAN made most magnetic metals' net moments too large, a few by over half. A weak moment can be several times too large, and even a large one may not be real."], "caution": "Some of these results are doubtful; see the notes after them.", "structure": {"cell": {"a": 3.412, "b": 15.721, "c": 9.311}, "sites": [["Y", "4c", 0, 0.243, 0.25], ["Y", "8f", 0, 0.1047, 0.5603], ["Fe", "4c", 0, 0.0545, 0.25], ["B", "4c", 0, 0.4604, 0.25], ["B", "8f", 0, 0.2728, 0.5326], ["B", "8f", 0, 0.3703, 0.6536], ["B", "8f", 0, 0.478, 0.5999]], "relaxed_in": "r²SCAN", "starting_structure": "a calculated one from the Materials Project"}, "values": {"magnetic_order": "ferromagnetic", "kind_of_order_is_decided_in_this_method": false, "net_moment_μB_per_formula_unit": 0.58, "magnetisation_T": 0.054, "site_moments_μB": {"Y1": 0.06, "Fe": 0.36}, "spin_polarisation_at_fermi_level_percent": -10, "list_of_orders": [{"order": "parallel spins", "energy_meV_per_magnetic_atom": 0}, {"order": "spins opposed in all of the Fe–Fe pairs at 7.90 Å", "energy_meV_per_magnetic_atom": 2.2}, {"order": "no moments", "energy_meV_per_magnetic_atom": 24}]}, "ground_state": {"method": "r²SCAN", "program": "dft", "energy_above_hull_meV_per_atom": 0}, "notes_on_the_results": {"notes": ["By their coarse meshes of k-points, the list's energies can be several meV off.", "The polarisation is averaged over about 0.1 eV, and is negative since it favours the minority spin.", "The magnetic order is undecided, since the lowest states are too close to rank with confidence. One of them has opposed spins and no net moment, and the values are for another. DFT often gives a metal weak moments that the real one lacks, so this one's may not be real.", "This is the lowest state found from 15 collinear starts. The list's distances and energies, per Fe, are from rougher runs with fewer k-points, on the structure relaxed from parallel spins. With the full k-points, and relaxed only where that promised a gain, the best other state lies 2.3 meV per Fe higher."]}}